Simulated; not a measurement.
{"formula": "SiB3", "space_group": "Imma", "property": "self-trapping of a carrier as a small polaron", "of": {"carrier": "hole"}, "method": {"name": "r²SCAN supercell at one k-point, searched from several distortions in PBEsol, with the carrier's self-interaction avoided by taking its energy from an orbital of the distorted, neutral cell and its forces from a run with a twentieth of it", "program": "VASP 6.6.1, with our DFT code for the permittivities", "known_error": "In 34 cases in oxides and halides, of which only three were free holes, it agreed with measurement on whether a carrier traps itself."}, "notes": ["Only a few of the crystal's bonds and sites were distorted, so a trap elsewhere isn't ruled out.", "The remaining notes are on the crystal's structure and ground state.", "The gap in r²SCAN is typically 20 to 30% too narrow, by our tests."], "structure": {"cell": {"a": 8.363, "b": 12.555, "c": 6.205}, "sites": [["Si", "8h", 0, 0.1545, 0.0025], ["Si", "8i", 0.2315, 0.25, 0.5637], ["B", "8h", 0, 0.0691, 0.7286], ["B", "8h", 0, 0.0744, 0.2764], ["B", "16j", 0.1107, 0.1126, 0.5027], ["B", "16j", 0.1749, 0.0016, 0.3447]], "relaxed_in": "r²SCAN", "starting_structure": "a calculated one from the Materials Project"}, "values": {"trapping_energy_eV": 0.0}, "ground_state": {"method": "r²SCAN", "program": "our DFT code", "energy_above_hull_meV_per_atom": 0, "magnetic_order": "none"}, "notes_on_the_results": {"notes": ["The supercell has 128 atoms, and its images lie 10.4 Å apart. In that cell, at one mean-value k-point, away from Γ, VASP relaxed seven starting distortions with PBEsol, in which none bound the hole, and then the likeliest of them with r²SCAN. In r²SCAN, at that k-point, the undistorted cell's highest filled orbital is 65% on B and 35% on Si, counting only what lies within spheres about the atoms.", "No self-trapped hole was found. From the likeliest starting structure it spread too far to count as localised in both functionals, even when the forces that it exerts on the atoms were artificially increased. So the trapping energy is given as 0. A large polaron, wider than the cell, isn't ruled out.", "A starting distortion around a single atom was calculated for B and Si. A lower state may have been missed, since the starting structures covered two of the four sites of B and one of the two sites of Si."]}, "run_times": {"this_property": ["Our DFT code, r²SCAN single point (32 atoms, 32 k-points): 9 s on 4 vCPUs (AMD EPYC).", "Our DFT code, r²SCAN DFPT Γ-point phonons, permittivity and Born charges with their ground state (32 atoms, 72 k-points, further k-points of its own for the field's response): 85 s on 16 vCPUs (AMD EPYC)."]}}